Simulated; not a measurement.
{"formula": "Sr2CoUO6", "space_group": "P2_1/c", "property": "infrared spectrum", "method": {"name": "r²SCAN+U (U = 2.3 eV on Co and 1 eV on uranium), from the harmonic vibrations at Γ and the Born charges, with those charges from Berry phases, and with the electronic permittivity in HSE06", "program": "dft", "known_error": "In our tests of r²SCAN on 200 measured infrared and Raman lines of 41 crystals, half of the frequencies were within 1.6% and nine in ten within 7%, soft ones worst, but no intensity was compared with a measurement; none of those tests was on a magnet."}, "notes": ["In our tests HSE06's electronic permittivity was 5% below the measured one in MnO, and 7 to 25% below PBEsol+U's in four oxides.", "By symmetry, the optical modes are 12Ag + 12Bg, seen in Raman spectra alone; and 17Au + 16Bu, seen in infrared spectra alone.", "Only a few kinds of bond are examined in naming a mode's motion, so it may also stretch others.", "The lines are at their harmonic, transverse frequencies. Stability away from Γ wasn't calculated. Intensities are areas, averaged over directions and for a mole of the formula as it's written. A relative one has the largest as 100, and is null where symmetry forbids the line. Brackets give the direction of the field that is absorbed. Only the main shares of the kinetic energy are given.", "The values leave out spin–orbit coupling.", "The remaining notes are on the crystal's structure and ground state.", "In our tests on oxides, the gap in r²SCAN with a U missed measured ones by 0.5 eV on average, and was about as often too wide as too narrow.", "With spin–orbit coupling a gap in r²SCAN+U is usually too narrow, so it needn't be nearer the real one than the gap without.", "r²SCAN+U can choose the wrong magnetic order, or give one to a crystal that really has none."], "caution": "Some of these results are doubtful; see the notes after them.", "structure": {"cell": {"a": 5.793, "b": 5.839, "c": 10.008, "beta": 125.15}, "sites": [["Sr", "4e", 0.2402, 0.0365, 0.7486], ["Co", "2a", 0, 0, 0], ["U", "2d", 0.5, 0, 0.5], ["O", "4e", 0.1773, 0.2111, 0.4618], ["O", "4e", 0.2476, 0.7164, 0.4578], ["O", "4e", 0.3285, 0.0203, 0.252]], "relaxed_in": "r²SCAN+U (U = 2.3 eV on Co and 1 eV on uranium)", "starting_structure": "a calculated one from the Materials Project"}, "values": {"infrared_active_lines": 33, "strongest_line_cm-1": 535, "its_intensity_km_per_mol": 1463, "total_intensity_km_per_mol": 7669, "highest_polar_longitudinal_frequency_cm-1": 684, "lines": [{"frequency_cm-1": 75, "symmetry": "Au (∥ b)", "relative_intensity": 0, "raman_active": false, "kinetic_energy": "U 46%, Sr 41%"}, {"frequency_cm-1": 84, "symmetry": "Bu (⊥ b)", "relative_intensity": 0, "raman_active": false, "kinetic_energy": "U 54%, Sr 35%"}, {"frequency_cm-1": 97, "symmetry": "Ag", "relative_intensity": null, "raman_active": true, "kinetic_energy": "Sr 70%, O 30%"}, {"frequency_cm-1": 106, "symmetry": "Au (∥ b)", "relative_intensity": 0, "raman_active": false, "kinetic_energy": "Sr 88%"}, {"frequency_cm-1": 111, "symmetry": "Ag", "relative_intensity": null, "raman_active": true, "kinetic_energy": "Sr 64%, O 36%"}, {"frequency_cm-1": 114, "symmetry": "Bg", "relative_intensity": null, "raman_active": true, "kinetic_energy": "Sr 96%"}, {"frequency_cm-1": 127, "symmetry": "Bu (⊥ b)", "relative_intensity": 2, "raman_active": false, "kinetic_energy": "Sr 47%, Co 26%, U 16%"}, {"frequency_cm-1": 129, "symmetry": "Ag", "relative_intensity": null, "raman_active": true, "kinetic_energy": "Sr 95%"}, {"frequency_cm-1": 130, "symmetry": "Au (∥ b)", "relative_intensity": 4, "raman_active": false, "kinetic_energy": "U 50%, Sr 25%, Co 16%"}, {"frequency_cm-1": 131, "symmetry": "Bg", "relative_intensity": null, "raman_active": true, "kinetic_energy": "Sr 84%, O 16%"}, {"frequency_cm-1": 135, "symmetry": "Bu (⊥ b)", "relative_intensity": 13, "raman_active": false, "kinetic_energy": "Sr 65%, U 20%"}, {"frequency_cm-1": 136, "symmetry": "Au (∥ b)", "relative_intensity": 4, "raman_active": false, "kinetic_energy": "U 51%, Sr 25%"}, {"frequency_cm-1": 142, "symmetry": "Bg", "relative_intensity": null, "raman_active": true, "kinetic_energy": "O 95%"}, {"frequency_cm-1": 148, "symmetry": "Bu (⊥ b)", "relative_intensity": 10, "raman_active": false, "kinetic_energy": "Sr 59%, U 16%"}, {"frequency_cm-1": 149, "symmetry": "Au (∥ b)", "relative_intensity": 5, "raman_active": false, "kinetic_energy": "Sr 59%, Co 21%"}, {"frequency_cm-1": 149, "symmetry": "Bg", "relative_intensity": null, "raman_active": true, "kinetic_energy": "O 59%, Sr 41%"}, {"frequency_cm-1": 155, "symmetry": "Bg", "relative_intensity": null, "raman_active": true, "kinetic_energy": "Sr 60%, O 40%"}, {"frequency_cm-1": 171, "symmetry": "Ag", "relative_intensity": null, "raman_active": true, "kinetic_energy": "Sr 61%, O 39%"}, {"frequency_cm-1": 181, "symmetry": "Au (∥ b)", "relative_intensity": 3, "raman_active": false, "kinetic_energy": "Co 79%"}, {"frequency_cm-1": 194, "symmetry": "Bu (⊥ b)", "relative_intensity": 3, "raman_active": false, "kinetic_energy": "Co 63%, Sr 15%"}, {"frequency_cm-1": 208, "symmetry": "Au (∥ b)", "relative_intensity": 8, "raman_active": false, "kinetic_energy": "Co 77%"}, {"frequency_cm-1": 211, "symmetry": "Bu (⊥ b)", "relative_intensity": 12, "raman_active": false, "kinetic_energy": "Co 71%, U 16%"}, {"frequency_cm-1": 218, "symmetry": "Au (∥ b)", "relative_intensity": 0, "raman_active": false, "kinetic_energy": "Co 54%, Sr 22%"}, {"frequency_cm-1": 218, "symmetry": "Bu (⊥ b)", "relative_intensity": 8, "raman_active": false, "kinetic_energy": "Co 72%"}, {"frequency_cm-1": 220, "symmetry": "Ag", "relative_intensity": null, "raman_active": true, "kinetic_energy": "O 97%"}, {"frequency_cm-1": 242, "symmetry": "Au (∥ b)", "relative_intensity": 0, "raman_active": false, "kinetic_energy": "O 96%"}, {"frequency_cm-1": 249, "symmetry": "Ag", "relative_intensity": null, "raman_active": true, "kinetic_energy": "O 95%"}, {"frequency_cm-1": 250, "symmetry": "Au (∥ b)", "relative_intensity": 0, "raman_active": false, "kinetic_energy": "O 88%"}, {"frequency_cm-1": 251, "symmetry": "Bg", "relative_intensity": null, "raman_active": true, "kinetic_energy": "O 92%"}, {"frequency_cm-1": 262, "symmetry": "Bu (⊥ b)", "relative_intensity": 9, "raman_active": false, "kinetic_energy": "O 88%"}, {"frequency_cm-1": 265, "symmetry": "Bu (⊥ b)", "relative_intensity": 12, "raman_active": false, "kinetic_energy": "O 78%"}, {"frequency_cm-1": 284, "symmetry": "Bu (⊥ b)", "relative_intensity": 5, "raman_active": false, "kinetic_energy": "O 76%"}, {"frequency_cm-1": 285, "symmetry": "Ag", "relative_intensity": null, "raman_active": true, "kinetic_energy": "O 99%"}, {"frequency_cm-1": 288, "symmetry": "Au (∥ b)", "relative_intensity": 43, "raman_active": false, "kinetic_energy": "O 77%, U 16%"}, {"frequency_cm-1": 300, "symmetry": "Au (∥ b)", "relative_intensity": 0, "raman_active": false, "kinetic_energy": "O 90%"}, {"frequency_cm-1": 310, "symmetry": "Bg", "relative_intensity": null, "raman_active": true, "kinetic_energy": "O 98%"}, {"frequency_cm-1": 317, "symmetry": "Bu (⊥ b)", "relative_intensity": 29, "raman_active": false, "kinetic_energy": "O 88%"}, {"frequency_cm-1": 327, "symmetry": "Bu (⊥ b)", "relative_intensity": 37, "raman_active": false, "kinetic_energy": "O 90%"}, {"frequency_cm-1": 334, "symmetry": "Bu (⊥ b)", "relative_intensity": 11, "raman_active": false, "kinetic_energy": "O 94%"}, {"frequency_cm-1": 337, "symmetry": "Au (∥ b)", "relative_intensity": 3, "raman_active": false, "kinetic_energy": "O 90%"}, {"frequency_cm-1": 343, "symmetry": "Ag", "relative_intensity": null, "raman_active": true, "kinetic_energy": "O 100%", "motion": "stretches Co–O and U–O"}, {"frequency_cm-1": 359, "symmetry": "Bg", "relative_intensity": null, "raman_active": true, "kinetic_energy": "O 100%"}, {"frequency_cm-1": 364, "symmetry": "Au (∥ b)", "relative_intensity": 3, "raman_active": false, "kinetic_energy": "O 89%"}, {"frequency_cm-1": 366, "symmetry": "Ag", "relative_intensity": null, "raman_active": true, "kinetic_energy": "O 100%"}, {"frequency_cm-1": 367, "symmetry": "Bg", "relative_intensity": null, "raman_active": true, "kinetic_energy": "O 99%"}, {"frequency_cm-1": 377, "symmetry": "Ag", "relative_intensity": null, "raman_active": true, "kinetic_energy": "O 99%", "motion": "stretches U–O"}, {"frequency_cm-1": 394, "symmetry": "Ag", "relative_intensity": null, "raman_active": true, "kinetic_energy": "O 100%", "motion": "stretches U–O"}, {"frequency_cm-1": 417, "symmetry": "Bg", "relative_intensity": null, "raman_active": true, "kinetic_energy": "O 100%"}, {"frequency_cm-1": 535, "symmetry": "Au (∥ b)", "relative_intensity": 100, "raman_active": false, "kinetic_energy": "O 92%", "motion": "stretches U–O"}, {"frequency_cm-1": 535, "symmetry": "Bu (⊥ b)", "relative_intensity": 23, "raman_active": false, "kinetic_energy": "O 91%", "motion": "stretches U–O"}, {"frequency_cm-1": 542, "symmetry": "Bu (⊥ b)", "relative_intensity": 97, "raman_active": false, "kinetic_energy": "O 93%", "motion": "stretches U–O"}, {"frequency_cm-1": 547, "symmetry": "Au (∥ b)", "relative_intensity": 0, "raman_active": false, "kinetic_energy": "O 91%", "motion": "stretches U–O"}, {"frequency_cm-1": 548, "symmetry": "Bu (⊥ b)", "relative_intensity": 78, "raman_active": false, "kinetic_energy": "O 92%", "motion": "stretches U–O and Co–O"}, {"frequency_cm-1": 571, "symmetry": "Au (∥ b)", "relative_intensity": 1, "raman_active": false, "kinetic_energy": "O 90%", "motion": "stretches U–O"}, {"frequency_cm-1": 617, "symmetry": "Bg", "relative_intensity": null, "raman_active": true, "kinetic_energy": "O 99%", "motion": "stretches U–O and Co–O"}, {"frequency_cm-1": 709, "symmetry": "Bg", "relative_intensity": null, "raman_active": true, "kinetic_energy": "O 100%", "motion": "stretches U–O and Co–O"}, {"frequency_cm-1": 727, "symmetry": "Ag", "relative_intensity": null, "raman_active": true, "kinetic_energy": "O 100%", "motion": "stretches U–O and Co–O"}]}, "ground_state": {"method": "r²SCAN+U", "program": "dft", "energy_above_hull_meV_per_atom": 12, "magnetic_order": "antiferromagnetic"}, "notes_on_the_results": {"notes": ["The second strongest line, at 542 cm⁻¹, is 97% as strong as the strongest, so a small error could make them change places.", "The Born charges, as means over directions and each element's atoms, are 2.52 for Sr, 2.68 for Co, 5.43 for U and −2.19 for O. A line's dipole needn't follow from the mean Born charges, since their principal values run from −3.74 to −1.34 for O."]}, "run_times": {"this_property": ["r²SCAN+U finite-difference Γ-point phonons with their ground state (20 atoms, 60 k-points, spin-polarised): 1.7 h on 16 vCPUs (Intel Xeon).", "r²SCAN+U single point with Berry-phase polarisation, 31 runs (20 atoms, 100 k-points, spin-polarised): 2.0 to 5.5 min each on 16 vCPUs (Intel Xeon), summing to 1.9 h.", "HSE06 single point (20 atoms, 18 k-points, spin-polarised): 7.7 min on 16 vCPUs (Intel Xeon).", "HSE06 DFPT permittivity and Born charges with their ground state (20 atoms, 18 k-points, spin-polarised): 11 min on 32 vCPUs (Intel Xeon).", "Together these used 65 vCPU-hours."]}}